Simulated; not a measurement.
{"formula": "Ga7AlSb8", "space_group": "F-43m", "property": "core-level shift in X-ray photoemission", "of": {"line": "Al 2p", "reference": "aluminium, in space group 225"}, "method": {"name": "r²SCAN without spin–orbit coupling, with a core electron taken out of one atom in a supercell of 64 atoms, and the valence electrons relaxed (ΔSCF). Our own script subtracts the reference crystal's result", "program": "VASP 6.6.1, with our DFT code and pydefect 0.10.1 for a charged supercell's images", "known_error": "In our tests on 31 lines of mostly covalent crystals with a gap and no oxygen or halogen, it missed the measured shifts by 0.3 eV on average, usually too high, and by about 0.9 in diamond, AlN and ZnS, while in ionic oxides most shifts were about 1 eV too high."}, "notes": ["The hole leaves the supercell charged. The screening part includes a correction of +0.12 eV for its periodic images, with the electrons' permittivity of 14.4 that our DFT code gives in r²SCAN.", "Counted from the valence band's top, as the known error's measurements of such crystals are too, a shift tells as much of that top as of the atom's charge. Counted from the Fermi level, as most spectra are, the line would lie higher by up to that top's real distance from the conduction band. The top is r²SCAN's, whose error differs between kinds of state, so a small shift between two crystals with unlike tops may be the functional's.", "If the valence band's top is mainly of the p states of Sb, spin–orbit coupling would raise it, and the shift with it, by tenths of an eV.", "A positive shift is a higher binding energy than the reference's. The initial-state part is from the level's depth in the ground state, and the screening part is positive where the hole is screened less well than in the reference. Satellites, vibrations and surfaces are left out.", "The level's depth is from the crystal's own cell, and the screening part from two runs of the supercell with the same settings, with the hole and without. There the hole's atom is a species of its own, and the others may have softer PAW files.", "The reference was calculated at its measured structure.", "The remaining notes are on the crystal's structure and ground state.", "Without spin–orbit coupling, a narrow gap in r²SCAN+rVV10 of a compound of Sb, Te, Hg or Tl can be too wide as well as too narrow.", "With spin–orbit coupling a gap in r²SCAN+rVV10 is usually too narrow, so it needn't be nearer the real one than the gap without."], "values": {"binding_energy_from_the_valence_band_top_eV": 72.98, "binding_energy_shift_eV": 0.28, "initial_state_part_eV": -0.04, "screening_part_eV": 0.32, "counted_from": "the valence band's top", "reference_counted_from": "the Fermi level"}, "structure": {"cell": {"a": 12.222}, "sites": [["Ga", "4a", 0, 0, 0], ["Ga", "24g", 0.0002, 0.25, 0.25], ["Al", "4b", 0.5, 0.5, 0.5], ["Sb", "16e", 0.3746, 0.3746, 0.3746], ["Sb", "16e", 0.875, 0.875, 0.875]], "relaxed_in": "r²SCAN+rVV10", "starting_structure": "an ordered model of a disordered alloy, made by putting other elements into a structure from the Materials Project or the Crystallography Open Database and relaxing it with the learned potential PET-OMat"}, "ground_state": {"method": "r²SCAN+rVV10", "program": "our DFT code", "energy_above_hull_meV_per_atom": 1, "magnetic_order": "none"}, "run_times": {"this_property": ["Our DFT code, r²SCAN DFPT permittivity and Born charges with their ground state (16 atoms, 4×4×4 k-mesh, 7×7×7 k-mesh for the density and further k-points of its own for the field's response): 90 s on 16 vCPUs (Intel Xeon).", "pydefect, image-charge correction: 2 s on 4 vCPUs (AMD EPYC).", "Its runs, timed or not, include those on its reference."]}}